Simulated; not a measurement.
{"series": "Core levels after adsorption of B2H6 on monoclinic HfO₂(001)", "what_changes": "how the surface is ended", "about": "These values are gathered from the members' own records, and the series may have further members that aren't given here. A pair of members is compared in the methods that have both. The methods disagree on it if two put it in opposite orders, each by more than any stated margin, and it's otherwise too close to tell if one is within that margin. Signs are counted likewise. A percentage is null where the mean size is within the margin. Agreement between methods doesn't show that they're right.", "quantities": [{"quantity": "B 1s binding energy from the clean face's vacuum level, in eV", "methods_and_checks": ["Plane-wave PAW DFT in VASP 6.6.1, as the difference of total energies with and without a core hole, corrected on a surface for the hole's periodic images. Each functional takes the same structure, which r²SCAN+rVV10 in our DFT code relaxed, mostly from a learned potential's proposal. Each element's binding energies are tied to one measured line, so the functionals' agreement on their size shows little, and it's their changes between members that test them. The runs have a frozen core, and on our test molecules r²SCAN's 2p shifts of Al, Si, P and S were on average 6 to 7% larger than all-electron PySCF's, by up to 0.6 eV, and some metals' were off by as large a share or more. A small shift whose initial- and final-state parts nearly cancel can be off by a larger one. A member with unlike atoms of an element gives the sort that its note names. Unless the quantity names an element, that atom can be of another element from one member to the next, as the one that binds comes first. Outside metals each face has its own zero, its vacuum level, so a change of binding energy between faces includes that of their potentials, and spectra wouldn't show it as it stands. Members can differ in their site and coverage, and their own records have the known errors."], "members": [{"member": "bare monoclinic HfO₂(001)", "note": "1s of B in B2H6, bonded to 4 H and B; the mean of 1 at 196.35 and 1 at 196.79 in r²SCAN; its sort is unchecked against measurements", "r²SCAN": 196.57, "HSE06": 196.51, "PBEsol": 196.63}, {"member": "fluorinated monoclinic HfO₂(001), with 7.6 bridging F per nm²", "note": "1s of B in B2H6, bonded to 4 H and B; the mean of 1 at 196.10 and 1 at 196.45 in r²SCAN; its sort is unchecked against measurements", "r²SCAN": 196.27, "HSE06": 196.18, "PBEsol": 196.37}], "agreement": {"margin": 0.1, "all methods": {"on_each_member's_sign": {"agree": 2, "disagree": 0}, "on_each_pair's_order": {"agree": 1, "disagree": 0}}, "HSE06 against r²SCAN": {"on_each_member's_sign": {"agree": 2, "disagree": 0}, "on_each_pair's_order": {"agree": 1, "disagree": 0}, "mean_difference": -0.075, "mean_absolute_difference_as_percent_of_the_mean_size": 0.0, "mean_absolute_difference_in_changes_between_members_as_percent_of_their_mean_size": 10.0}, "PBEsol against r²SCAN": {"on_each_member's_sign": {"agree": 2, "disagree": 0}, "on_each_pair's_order": {"agree": 1, "disagree": 0}, "mean_difference": 0.08, "mean_absolute_difference_as_percent_of_the_mean_size": 0.0, "mean_absolute_difference_in_changes_between_members_as_percent_of_their_mean_size": 13.3}}}, {"quantity": "shift from free B2H6's B bonded to 4 H and B, in eV", "methods_and_checks": ["Plane-wave PAW DFT in VASP 6.6.1, as the difference of total energies with and without a core hole, corrected on a surface for the hole's periodic images. Each functional takes the same structure, which r²SCAN+rVV10 in our DFT code relaxed, mostly from a learned potential's proposal. Each element's binding energies are tied to one measured line, so the functionals' agreement on their size shows little, and it's their changes between members that test them. The runs have a frozen core, and on our test molecules r²SCAN's 2p shifts of Al, Si, P and S were on average 6 to 7% larger than all-electron PySCF's, by up to 0.6 eV, and some metals' were off by as large a share or more. A small shift whose initial- and final-state parts nearly cancel can be off by a larger one. A member with unlike atoms of an element gives the sort that its note names. Unless the quantity names an element, that atom can be of another element from one member to the next, as the one that binds comes first. Outside metals each face has its own zero, its vacuum level, so a change of binding energy between faces includes that of their potentials, and spectra wouldn't show it as it stands. Members can differ in their site and coverage, and their own records have the known errors."], "members": [{"member": "bare monoclinic HfO₂(001)", "note": "1s of B in B2H6, bonded to 4 H and B; the mean of 1 at -0.45 and 1 at -0.01 in r²SCAN; counted from free B2H6's B bonded to 4 H and B; its sort is unchecked against measurements", "r²SCAN": -0.23, "HSE06": -0.14, "PBEsol": -0.37}, {"member": "fluorinated monoclinic HfO₂(001), with 7.6 bridging F per nm²", "note": "1s of B in B2H6, bonded to 4 H and B; the mean of 1 at -0.70 and 1 at -0.35 in r²SCAN; counted from free B2H6's B bonded to 4 H and B; its sort is unchecked against measurements", "r²SCAN": -0.53, "HSE06": -0.46, "PBEsol": -0.64}], "agreement": {"margin": 0.1, "all methods": {"on_each_member's_sign": {"agree": 2, "disagree": 0}, "on_each_pair's_order": {"agree": 1, "disagree": 0}}, "HSE06 against r²SCAN": {"on_each_member's_sign": {"agree": 2, "disagree": 0}, "on_each_pair's_order": {"agree": 1, "disagree": 0}, "mean_difference": 0.08, "mean_absolute_difference_as_percent_of_the_mean_size": 21.1, "mean_absolute_difference_in_changes_between_members_as_percent_of_their_mean_size": 6.7}, "PBEsol against r²SCAN": {"on_each_member's_sign": {"agree": 2, "disagree": 0}, "on_each_pair's_order": {"agree": 1, "disagree": 0}, "mean_difference": -0.125, "mean_absolute_difference_as_percent_of_the_mean_size": 32.9, "mean_absolute_difference_in_changes_between_members_as_percent_of_their_mean_size": 10.0}}}, {"quantity": "shift from the substrate's own line, of a surface atom that the species has changed, in eV", "methods_and_checks": ["Plane-wave PAW DFT in VASP 6.6.1, as the difference of total energies with and without a core hole, corrected on a surface for the hole's periodic images. Each functional takes the same structure, which r²SCAN+rVV10 in our DFT code relaxed, mostly from a learned potential's proposal. Each element's binding energies are tied to one measured line, so the functionals' agreement on their size shows little, and it's their changes between members that test them. The runs have a frozen core, and on our test molecules r²SCAN's 2p shifts of Al, Si, P and S were on average 6 to 7% larger than all-electron PySCF's, by up to 0.6 eV, and some metals' were off by as large a share or more. A small shift whose initial- and final-state parts nearly cancel can be off by a larger one. A member with unlike atoms of an element gives the sort that its note names. Unless the quantity names an element, that atom can be of another element from one member to the next, as the one that binds comes first. Outside metals each face has its own zero, its vacuum level, so a change of binding energy between faces includes that of their potentials, and spectra wouldn't show it as it stands. Members can differ in their site and coverage, and their own records have the known errors."], "members": [{"member": "bare monoclinic HfO₂(001)", "note": "4f7/2 of surface Hf bonded to 4 O and H; its sort is unchecked against measurements", "r²SCAN": 0.35, "HSE06": 0.37, "PBEsol": 0.34}, {"member": "fluorinated monoclinic HfO₂(001), with 7.6 bridging F per nm²", "note": "4f7/2 of surface Hf bonded to 4 O, 2 F and H; its sort is unchecked against measurements", "r²SCAN": 0.16, "HSE06": 0.17, "PBEsol": 0.16}], "agreement": {"margin": 0.1, "all methods": {"on_each_member's_sign": {"agree": 2, "disagree": 0}, "on_each_pair's_order": {"agree": 1, "disagree": 0}}, "HSE06 against r²SCAN": {"on_each_member's_sign": {"agree": 2, "disagree": 0}, "on_each_pair's_order": {"agree": 1, "disagree": 0}, "mean_difference": 0.015, "mean_absolute_difference_as_percent_of_the_mean_size": 5.9, "mean_absolute_difference_in_changes_between_members_as_percent_of_their_mean_size": 5.3}, "PBEsol against r²SCAN": {"on_each_member's_sign": {"agree": 2, "disagree": 0}, "on_each_pair's_order": {"agree": 1, "disagree": 0}, "mean_difference": -0.005, "mean_absolute_difference_as_percent_of_the_mean_size": 2.0, "mean_absolute_difference_in_changes_between_members_as_percent_of_their_mean_size": 5.3}}}]}